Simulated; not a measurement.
{"formula": "NaLiTe", "space_group": "Pnma", "property": "band gap under pressure", "method": {"name": "r²SCAN+rVV10, from cells of slightly less and more volume with the shape and atoms relaxed, at 0 K", "program": "dft", "known_error": "In our tests of r²SCAN on nine mostly stiff crystals without moments, the gap's dE/d ln V was on average 1.0 eV from the measured one and its dE/dP 7 meV per GPa, though a soft crystal's error per GPa can be many times that."}, "notes": ["The slopes leave out spin–orbit coupling, which can change them.", "The remaining notes are on the crystal's structure and ground state.", "The gap in r²SCAN+rVV10 is typically 20 to 30% too narrow, by our tests.", "With spin–orbit coupling a gap in r²SCAN+rVV10 is usually too narrow, so it needn't be nearer the real one than the gap without."], "values": {"gap_slope_with_pressure_meV_per_GPa": 154, "gap_slope_with_log_volume_eV": -4.12, "least_direct_gap_slope_with_log_volume_eV": -4.12, "hydrostatic_bulk_modulus_GPa": 26.7}, "structure": {"cell": {"a": 7.641, "b": 4.565, "c": 8.29}, "sites": [["Na", "4c", 0.0151, 0.25, 0.1855], ["Li", "4c", 0.1428, 0.25, 0.5711], ["Te", "4c", 0.2738, 0.25, 0.8921]], "relaxed_in": "r²SCAN+rVV10", "starting_structure": "a measured one from the Crystallography Open Database"}, "ground_state": {"method": "r²SCAN+rVV10", "program": "dft", "energy_above_hull_meV_per_atom": 0, "band_gap_eV": 3.11, "band_gap_with_spin_orbit_eV": 2.89, "magnetic_order": "none"}, "notes_on_the_results": {"notes": ["With 2% less and more volume (steps of 0.02 in ln V), and the shape and atoms relaxed, the pressure changes by +0.56 and −0.51 GPa, which is a bulk modulus of 26.7 GPa. Each 1% of volume changes a by 0.35%, b by 0.25% and c by 0.41%.", "The r²SCAN+rVV10 gap changes by +84 meV when squeezed and by −81 meV when stretched, so dE/d ln V is −4.12 eV and dE/dP is 154.3 meV per GPa.", "The gap stays direct, so the least direct gap has nearly the same slope."]}, "run_times": {"this_property": ["r²SCAN+rVV10 relaxation in a fixed cell, 6 runs (12 atoms, 144 k-points): from 7 s (1 step) to 23 s (3 steps) on 16 vCPUs (AMD EPYC), summing to 77 s.", "r²SCAN+rVV10 single point with band energies, 3 runs (12 atoms, 45 k-points, bands at 39 k-points): 6 to 9 s each on 16 vCPUs (AMD EPYC), summing to 21 s.", "Together these used 26 vCPU-minutes."]}}